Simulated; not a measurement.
{"formula": "LaY3Al4", "space_group": "P4/mmm", "property": "electric field gradients and quadrupole couplings", "method": {"name": "r²SCAN", "program": "dft", "known_error": "In our tests on 74 crystals, 83 quadrupole couplings of various elements lay typically 10% from the measured ones, and within 25% four times in five, though small ones can be far off."}, "notes": ["The gradients are for atoms at rest. Vzz is the tensor's principal value of largest size. A coupling is the size of eQVzz/h, for the isotope's tabulated quadrupole moment Q (Stone, IAEA, INDC(NDS)-0833, 2021). A site's number counts its element's sites in the structure's order."], "caution": "Some of these results are doubtful; see the notes after them.", "values": {"sites": {"La": {"Vzz_1e21_V_per_m2": -1.6, "asymmetry": 0.0, "isotope": "139La", "quadrupole_coupling_size_MHz": 7.95, "highest_NQR_line_MHz": 1.7}, "Y1": {"Vzz_1e21_V_per_m2": 1.06, "asymmetry": 0.0}, "Y2": {"Vzz_1e21_V_per_m2": -1.19, "asymmetry": 0.0}, "Y3": {"Vzz_1e21_V_per_m2": 1.31, "asymmetry": 0.0}, "Al": {"Vzz_1e21_V_per_m2": 0.12, "asymmetry": 0.55, "Vzz_axis": "at right angles to c", "isotope": "27Al", "quadrupole_coupling_size_MHz": 0.442, "highest_NQR_line_MHz": 0.126}}}, "structure": {"cell": {"a": 5.172, "c": 7.319}, "sites": [["La", "1a", 0, 0, 0], ["Y", "1b", 0, 0, 0.5], ["Y", "1c", 0.5, 0.5, 0], ["Y", "1d", 0.5, 0.5, 0.5], ["Al", "4i", 0, 0.5, 0.2628]], "relaxed_in": "r²SCAN", "starting_structure": "a calculated one from the Alexandria database"}, "ground_state": {"method": "r²SCAN", "program": "dft", "energy_above_hull_meV_per_atom": 63, "magnetic_order": "none"}, "notes_on_the_results": {"notes": ["By Löwdin's projections, Al's p orbital along the axis of Vzz holds 0.76 electrons, and the two across it 0.74 each on average. These counts move charge from anions to cations, so they compare only between sites with like neighbours, and to about 0.03 electron. In our tests an imbalance of under 0.2 electron followed the gradient poorly.", "At La, Y1, Y2 and Y3, a coarser mesh of k-points may change the gradient by up to a quarter, or by 0.04 × 10²¹ V/m² where it is small."]}, "run_times": {"this_property": ["r²SCAN single point with electric field gradients (8 atoms, 1,936 k-points): 10 s on 16 vCPUs (AMD EPYC).", "r²SCAN single point with electric field gradients (8 atoms, 864 k-points): 9 s on 4 vCPUs (AMD EPYC).", "r²SCAN single point (8 atoms, 490 k-points): 11 s on 4 vCPUs (AMD EPYC).", "Together these used 4.0 vCPU-minutes."]}}